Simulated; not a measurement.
{"formula": "RhAu2Zn3", "space_group": "P4/mmm", "property": "surface energy and work function", "of": {"face": "(1 0 1)", "termination": "Zn, with Au at 0.08 Å beneath it as cut"}, "method": {"name": "r²SCAN on a slab", "program": "dft", "known_error": "In our r²SCAN tests, work functions were 0.2 eV too low on average and up to 0.7 (37 faces of 16 crystals), and five elements' mean surface energies within 21% of measurement; compounds' are untested."}, "notes": ["The surface stress is rough: in our test on one face of a metal, it went from 0.8 to 1.9 N/m with the mesh and the thickness.", "The cut breaks 25.9 Au–Zn (2.74 to 2.75 Å), 13.0 Rh–Zn (2.58 Å), 13.0 Zn–Zn (2.89 to 3.02 Å), 6.5 Au–Au (3.02 Å) and 3.2 Rh–Rh (3.02 Å) bonds per nm², for the two new faces together.", "The slab is bare and stoichiometric. A learned potential (PET-OMat) chose its cut and starting positions, from which r²SCAN relaxed it. A reconstruction may have been missed, and no other thickness was tried.", "The values leave out spin–orbit coupling."], "caution": "Some of these results are doubtful; see the notes after them.", "structure": {"cell": {"a": 3.019, "c": 9.761}, "sites": [["Rh", "1a", 0, 0, 0], ["Au", "2g", 0, 0, 0.323], ["Zn", "1d", 0.5, 0.5, 0.5], ["Zn", "2h", 0.5, 0.5, 0.1478]], "relaxed_in": "r²SCAN", "starting_structure": "a calculated one from the Alexandria database", "slab": {"atoms": 30, "thickness_A": 14.4, "surface_cell": {"a": 3.02, "b": 10.22, "gamma": 90.0}}}, "values": {"surface_energy_J_per_m2": 1.33, "work_function_eV": 4.57, "tensile_surface_stress_averaged_over_directions_N_per_m": 2.2, "outer_atoms_move_out_from_slab_middle_A": {"Zn": -0.56}}, "ground_state": {"method": "r²SCAN", "program": "dft", "energy_above_hull_meV_per_atom": 27, "magnetic_order": "none"}, "notes_on_the_results": {"notes": ["Relaxing moves Au atoms by up to 1.2 Å, so the values are of a face that has rearranged, and may no longer end as it was cut."]}, "run_times": {"this_property": ["The learned potential PET-OMat, first guess at the structure, which DFT may not use (6 atoms): 10 s on 4 vCPUs (AMD EPYC).", "The learned potential PET-OMat, screening and relaxations of candidate slabs, 3 runs (at most 112 atoms): from 48 s (1 face) to 3.2 min (14 faces) on 16 vCPUs (Intel Xeon), summing to 5.2 min.", "r²SCAN relaxation in a fixed cell, 5 runs (cell with vacuum): from 16 s (12 atoms, 144 k-points, 3 steps) to 2.8 min (30 atoms, 48 k-points, 10 steps) on 16 vCPUs (Intel Xeon), summing to 6.8 min.", "r²SCAN single point, 4 runs: from 18 s (6 atoms, 2,268 k-points) to 66 s (6 atoms, 2,484 k-points) on 4 vCPUs (Intel Xeon), summing to 3.3 min.", "r²SCAN single point, 6 runs: from 18 s (12 atoms, 1,134 k-points) to 2.1 min (60 atoms, 54 k-points, cell with vacuum) on 16 vCPUs (Intel Xeon), summing to 6.2 min.", "Together these used 5.1 vCPU-hours.", "These runs were for 5 cuts of its faces together."]}}